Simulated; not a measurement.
{"subject": "Segregation of N as an interstitial to the metastable form of the coincidence interface of Si-terminated NiSi2(111) with N-terminated TiN(111)", "series": ["Guests as interstitials at the metastable form of the coincidence interface of Si-terminated NiSi2(111) with N-terminated TiN(111), in which the guest changes", "N as an interstitial at the interfaces of NiSi2 (fluorite), in which the other material or the faces that meet changes"], "method": "Plane-wave PAW r²SCAN, at a cutoff of 510 eV, with no spin–orbit coupling, zero-point energy or entropy. The periodic cell has 192 sites and one guest for every 0.88 nm² of the interface, 10.1 Å from its images. Its size is fixed, and its second interface, whose atoms are held, is 16.1 Å away across the NiSi2. The learned potential PET-MAD proposed forms at the interface from 66 starts. r²SCAN relaxed 6 of those forms, mostly the likeliest to be lowest. The perfect crystal, in a cell of 96 sites, was searched likewise. The potential also started the guest on the host's sites, with that atom pushed into a hole or onto the face, and in further holes. Forms that DFT found lower from those are included. Throughout, the perfect crystal included, the guest is an added atom. It may prefer another sort of site, which isn't compared here. A guest beside a vacancy wasn't tried, and a large one may lie lower there. Nor was it tried on the sites of the TiN or inside that, where it may lie lower. Relaxations ran to 0.015 eV/Å, looser than the program's default, on 4 k-points with a Gaussian smearing of 0.25 eV. Each energy is a single point on 27 k-points, at a smearing of 0.15 eV, with a search for lower electronic states, extrapolated to no smearing. In those the program solves a few k-points and interpolates to the rest, which isn't its default, and the search's trials take a coarser mesh. The other cells' meshes are about as dense. The other methods are such single points on r²SCAN's lowest structures, scaled to their own volume of NiSi2: PBEsol (480 eV, lengths × 1.0007) and RPBE (480 eV, lengths × 1.0174). Neighbours are an element's atoms up to 1.25 times as far as its nearest. A segregation energy is a form's energy less that of the guest's lowest form in the perfect crystal, so a negative one means that the interface binds it. Whether the guest would dissolve or precipitate isn't tested.", "known_errors": "In our tests on 6 cases at interfaces, twice the area moved the lowest segregation energy by 0.04 eV on average (8% of the mean size, and at most 0.11 eV), and the change in the work of separation by 0.07 eV on average (8% of the mean size, and at most 0.18 eV). Harder searches on other potentials found a form over 0.05 eV lower, in the bulk or at the interface, in none of 20 random cases, and on the faces in 4 of 20. None of those tests had a compound wire or SiO2. An added guest in a conducting compound has many forms. ", "lab_check": "Too few measurements could be compared to pass or fail our segregation energies at interfaces. Against the only one, a loosely measured enthalpy at Al's interface with Al₂O₃, r²SCAN bound the guest too weakly, by 57% of the measured size.", "clean_interface": {"method": "r²SCAN", "surface_cells_of_wire_and_partner": [7, 12], "angle_between_their_shortest_lattice_vectors_deg": 10.9, "wire_strain_percent": 0, "partner_principal_strains_percent": [-2.8, -2.8], "wire_thickness_A": 16.1, "partner_thickness_A": 8.8, "wire_atoms_in_a_full_layer": 21, "wire_atoms_added_at_the_interface": 3, "wires_outer_layers": [{"atoms": 4, "spacing_from_the_partners_first_layer_A": 0.84}, {"atoms": 20, "spacing_from_the_partners_first_layer_A": 2.89}], "pairs_across_the_interface": {"Ni-N": {"shortest_A": 2.85}, "Ni-Ti": {"shortest_A": 3.93}, "Si-N": {"shortest_A": 1.74, "within_2.18_A": {"pairs_per_nm2": 18.2, "mean_A": 1.81}}, "Si-Ti": {"shortest_A": 2.69, "within_3.25_A": {"pairs_per_nm2": 15.9, "mean_A": 2.83}}}, "a_layer_of_the_wire": "It has 3 planes, over which its values are means. The outermost plane is 1.34 Å from the partner's first layer.", "parted_face": "The faces keep the interface's own arrangement or number of atoms, so they aren't both perfect.", "work_of_adhesion_against_a_perfect_face_J_m2": 2.2, "work_of_parting_one_layer_within_the_wire_J_m2": 2.13, "found_by": "learned potentials' searches over translations and the number of the wire's formula units, with the lowest forms relaxed in r²SCAN. The orientation and termination were chosen, and the interface was kept sharp."}, "doubts": ["Some of these results are doubtful; see the notes after them."], "in_the_perfect_crystal": [{"form": "interstitial", "r²SCAN": {"nearest_site_of_the_clean_cell_A": 1.4, "guest_to_neighbours_A": {"Si": [1.67, 1.67], "Ni": [1.85]}, "guest_Voronoi_volume_A3": 11.2, "largest_move_of_the_host_A": 0.4, "guest_Bader_charge_e": -2.08}}, {"form": "interstitial", "r²SCAN": {"nearest_site_of_the_clean_cell_A": 1.32, "guest_to_neighbours_A": {"Si": [1.72, 1.78, 1.92], "Ni": [1.91]}, "guest_Voronoi_volume_A3": 9.9, "largest_move_of_the_host_A": 0.5, "guest_Bader_charge_e": -2.23, "above_the_lowest_eV": 0.18}}], "at_the_interface": [{"form": "interstitial, 1.7 Å from the plane", "such_places_per_nm2": 1.14, "r²SCAN": {"nearest_site_of_the_clean_cell_A": 1.55, "guest_to_neighbours_A": {"Si": [1.66, 1.74], "Ni": [2.01, 2.04]}, "guest_Voronoi_volume_A3": 11.0, "largest_move_of_the_host_A": 0.32, "guest_Bader_charge_e": -2.12, "segregation_energy_eV": -1.77}}, {"form": "interstitial, 1.5 Å from the plane", "such_places_per_nm2": 1.14, "r²SCAN": {"nearest_site_of_the_clean_cell_A": 1.78, "guest_to_neighbours_A": {"Si": [1.75, 1.77, 1.86], "Ni": [2.07, 2.58]}, "guest_Voronoi_volume_A3": 10.1, "largest_move_of_the_host_A": 0.54, "guest_Bader_charge_e": -2.2, "segregation_energy_eV": -1.37}}, {"form": "interstitial, 1.6 Å from the plane", "such_places_per_nm2": 1.14, "r²SCAN": {"nearest_site_of_the_clean_cell_A": 1.43, "guest_to_neighbours_A": {"Si": [1.69, 1.74], "Ni": [2.03, 2.09]}, "guest_Voronoi_volume_A3": 10.0, "largest_move_of_the_host_A": 0.26, "guest_Bader_charge_e": -2.1, "segregation_energy_eV": -1.33}}, {"form": "interstitial, 1.7 Å from the plane", "such_places_per_nm2": 1.14, "r²SCAN": {"nearest_site_of_the_clean_cell_A": 1.35, "guest_to_neighbours_A": {"Si": [1.69, 1.73], "Ni": [2.01, 2.04]}, "guest_Voronoi_volume_A3": 10.8, "largest_move_of_the_host_A": 0.38, "guest_Bader_charge_e": -2.08, "segregation_energy_eV": -1.27}}, {"form": "interstitial, 1.6 Å from the plane", "such_places_per_nm2": 1.14, "r²SCAN": {"nearest_site_of_the_clean_cell_A": 1.42, "guest_to_neighbours_A": {"Si": [1.67, 1.71], "Ni": [2.0, 2.17]}, "guest_Voronoi_volume_A3": 11.0, "largest_move_of_the_host_A": 0.28, "guest_Bader_charge_e": -2.08, "segregation_energy_eV": -1.06}}, {"form": "interstitial, 1.5 Å from the plane", "such_places_per_nm2": 1.14, "r²SCAN": {"nearest_site_of_the_clean_cell_A": 1.33, "guest_to_neighbours_A": {"Si": [1.8, 1.84, 1.89], "Ni": [2.0, 2.1]}, "guest_Voronoi_volume_A3": 9.5, "largest_move_of_the_host_A": 0.75, "guest_Bader_charge_e": -2.14, "segregation_energy_eV": -1.02}}], "lowest_form": {"segregation_energy_eV": {"r²SCAN": -1.77, "PBEsol": -1.6, "RPBE": -1.54}, "agreement": "The methods agree on the sign. In r²SCAN, PBEsol and RPBE the interface binds the guest. They span 0.23 eV, or 13% of the largest."}, "cohesion": {"method": "The cell is parted between its two materials by 13 Å of vacuum, with a dipole correction, and relaxed. The change in the work of separation is the guest's energy on the faces less that in its lowest form at the interface (Rice and Wang's measure), so a positive one strengthens it and a negative one embrittles it. This is ideal brittle parting, with no plasticity, and it matters only as far as the guest gathers there. r²SCAN relaxed 8 of the potential's forms on the faces. The two materials stay joined at the cell's second interface.", "lab_check": "This sort missed its lab check, of the sign of a guest's effect on adhesion. With the guest in the lowest form that counted on either face, r²SCAN (in some cases r²SCAN+rVV10) had the right sign in 12 of 13 cases where it lowers a measured adhesion, and in 6 of 11 where it raises one (3 of 11 before we found values on oxides' faces unsound, and stopped counting them). With the guest kept on the wire's face those were 9 of 13 and 9 of 11. Most of the measurements are loose, and a bare face can be far more reactive than a real one.", "doubts": ["Some of these results are doubtful; see the notes after them."], "with_the_guest_on_the_face_of_the_wire": {"form": "added, in the outermost plane of the face of NiSi2", "r²SCAN": {"guest_to_neighbours_A": {"Si": [1.77, 1.78, 1.8]}, "largest_move_of_the_host_A": 2.28, "guest_Bader_charge_e": -2.29, "change_in_work_function_eV": -0.03, "segregation_energy_eV": -2.17}}, "with_the_guest_on_the_face_of_the_other_material": {"form": "added, 2.2 Å beyond the outermost plane of the face of TiN", "r²SCAN": {"guest_to_neighbours_A": {"N": [1.09]}, "largest_move_of_the_host_A": 1.1, "guest_Bader_charge_e": 0.16, "change_in_work_function_eV": -0.91, "segregation_energy_eV": -1.18}, "change_in_work_of_separation_eV_per_guest": {"r²SCAN": 0.59, "PBEsol": 0.09, "RPBE": -0.13}}, "notes_on_the_results": {"doubts": ["The clean NiSi2 parts more easily within itself, so this isn't where the joint would break, and its own atoms may also gain by staying on the other face.", "So its faces are metastable, and the value of a guest that disturbs them is unsure by up to about 1.4 eV."]}}, "structure": {"about": "The lowest form at the interface, relaxed in r²SCAN, in Å, from the guest outwards. The interface is normal to z.", "cell": [[9.52, 3.298, 0.0], [-7.616, 6.596, 0.0], [-0.098, -0.269, 24.873]], "atoms": "N 0.00 0.00 0.00; Si 0.24 -0.15 1.63; Si -1.17 -0.68 -1.09; Ni 0.99 -1.63 -0.63; Ni -1.19 1.60 -0.45; N -0.84 0.79 2.57; N -0.08 -1.76 2.33; Si 0.81 2.52 -1.27; N 1.78 0.41 2.32; Ni -1.10 -2.87 -0.49; Si 2.85 -0.58 -1.18; Si -1.63 -2.41 1.54; Si -1.09 1.58 -2.72; Ni 2.88 1.60 -0.55; Si 0.87 -1.71 -2.84; Si -3.28 0.77 0.60; Si 2.34 1.97 1.56; Ni -3.12 -1.62 -0.32; Ni -1.09 -0.61 -3.51; Si 2.79 -2.68 0.48; Si -1.35 3.68 0.59; N -2.73 -1.48 2.54; Si 0.80 -3.78 -1.24; N 1.13 3.09 2.38; Ti -1.29 -0.79 3.77; Ti 0.65 1.46 3.79; Si -2.99 2.70 -1.16; Ti 1.69 -1.43 3.58; Si 2.75 1.57 -2.81; Si -3.00 -1.74 -2.68; N 2.85 -2.51 2.26; Si 0.82 0.46 -4.35; N -3.68 1.24 2.29; Ti -2.17 1.93 3.45; Ni 0.82 2.64 -3.64; Ni 2.75 -0.61 -3.64; N -1.74 3.59 2.33; Si 4.68 0.25 0.60; Ni 0.71 4.64 -0.55; N 0.39 -0.28 4.88; Si -4.80 -0.51 -1.22; N -1.72 -4.03 2.40; Ni 4.67 -1.74 -0.54; N 3.72 2.42 2.54; Ti 3.54 0.75 3.66; Ti -0.23 -3.52 3.76; Si -1.09 -2.79 -4.32; Si -2.96 0.50 -4.32; Ni -4.96 1.74 -0.61; N 4.76 -0.19 2.35; Ni -2.96 2.69 -3.59; Ni 0.81 -3.92 -3.63; Ti -4.12 -0.34 3.48; N -2.53 0.30 4.83; N -0.62 2.52 4.87; Ti -0.32 4.15 3.66; Si 0.81 4.84 -2.80; Si 4.64 -1.70 -2.77; N -1.56 -2.48 4.90; N 2.26 1.92 4.93; Si 2.74 -2.81 -4.34; Si -1.08 3.80 -4.33; N 3.21 -0.87 4.83; N 1.38 -3.04 4.83; Si -4.88 1.61 -2.84; Ti 4.47 -1.96 3.44; Si -1.09 -0.59 -5.86; Ni -4.86 -0.60 -3.60; Ti -0.90 0.86 6.10; Si 4.64 0.50 -4.36; Ti 0.07 -1.92 6.11; Ti 1.96 0.28 6.13; Si 0.81 2.68 -5.91; Si 2.73 -0.59 -5.93; Ti -5.05 2.44 3.40; N -3.44 3.02 4.74; Si 6.51 -0.61 -1.11; Si -6.74 0.51 -0.16; Ni 0.81 0.48 -6.70; N -4.43 -1.95 4.85; Ti -2.84 -1.39 6.09; Ti 1.00 3.07 6.16; Si 0.80 -3.89 -5.91; Si -2.97 2.71 -5.89; Ti 2.91 -2.49 6.07; N -5.31 0.82 4.83; Ti -3.77 1.37 6.02; Ti 6.29 0.23 3.63; Ti -1.83 3.59 6.10; Ni -1.10 -2.76 -6.68; Ni -2.96 0.52 -6.68; N -1.23 -0.82 7.26; N -6.75 1.92 2.50; Ni 6.52 -0.59 -3.58; N 0.70 1.37 7.33; Ti -1.86 -4.11 6.13; N 1.67 -1.43 7.34; Si -4.88 -0.59 -5.90; Si 0.82 -1.71 -7.46; Si -1.08 1.63 -7.45; Ni 2.73 -2.80 -6.67; Ti 4.78 -0.30 6.12; Ni -1.08 3.83 -6.67; Ti -6.90 0.30 3.77; N 6.04 -1.38 4.85; N -2.15 1.97 7.33; Si -6.80 0.47 -4.32; Si 2.71 1.62 -7.43; Ni 4.63 0.52 -6.70; N -0.28 -3.58 7.33; Si -3.00 -1.67 -7.46; N 3.53 0.80 7.38; N -4.09 -0.25 7.31; Ti -5.69 -0.84 6.12; Si -8.17 1.43 1.58; N -0.29 4.15 7.38; Ti 0.35 -0.40 8.49; N -3.20 -3.02 7.35; Si 6.52 -0.58 -5.89; Ti -2.39 0.32 8.47; N 4.49 -1.93 7.41; Si 4.62 -1.68 -7.45; Si 0.84 4.91 -7.42; Ti -1.63 -2.40 8.50; Ti -0.49 2.47 8.63; Si -4.90 1.59 -7.42; Si 0.80 0.50 -9.02; Ti 2.27 1.85 8.62; Ti -6.58 1.93 6.11; N -5.00 2.47 7.36; Ti 1.27 -3.11 8.63; Ti 3.15 -0.85 8.69; Si -1.11 -2.75 -9.01; Ni -6.80 0.50 -6.63; Si -2.98 0.53 -9.01; N -8.22 1.40 4.92; N -0.79 0.78 9.66; Ti -3.39 2.98 8.66; Si 2.72 -2.80 -9.01; Si -1.08 3.84 -9.01; N -0.05 -2.01 9.66; Ti -4.44 -1.84 8.62; Ni 0.82 -1.72 -9.78; Ni -1.06 1.66 -9.77; N 1.81 0.20 9.82; N -6.92 0.29 7.38; Ti -5.29 0.85 8.60; N -2.83 -1.24 9.66; Si 4.60 0.54 -9.02; Ni 2.68 1.66 -9.73; Ni -3.04 -1.65 -9.79; N 1.11 3.04 9.88; N 2.87 -2.57 9.72; N -1.77 3.58 9.72; N -3.63 1.29 9.79; Si -1.10 -0.57 -10.51; Ti 6.09 -1.30 8.69; N -1.85 -3.97 9.83; N 4.75 -0.20 9.73; Si 2.67 -0.53 -10.49; Ni 0.85 4.93 -9.72; Ni 4.61 -1.67 -9.79; Si 0.42 0.44 10.96; Ni -4.92 1.58 -9.72; Si 0.81 2.77 -10.63; Si -3.03 2.68 -10.48; Si -6.81 0.52 -8.95; Si 0.83 -3.90 -10.63; Si -0.94 -2.89 10.97; Si -3.14 -0.01 10.96; N -5.73 -0.73 9.87; Si -4.95 -0.58 -10.63; Si -1.37 3.55 11.40; Ti -8.26 1.40 8.62; N -6.65 1.82 9.87; Si 2.66 -2.89 11.40; Ni 0.68 2.55 11.94; Ni -1.21 -0.82 12.16; Si 4.59 0.16 11.40; Si 0.81 -1.62 -12.17; Si -1.16 1.64 -12.17; Si 6.57 -0.56 -10.49; Ni 2.61 -0.73 12.18; Si 2.62 1.70 -12.09; Si -3.00 -1.69 -12.18; Ni 0.76 -4.16 11.94; Si -6.93 0.28 10.76; Ni -3.20 2.45 12.20; Ni -5.08 -0.87 11.94; Si 4.60 -1.65 -12.12; Si 0.87 4.97 -12.09; Si -4.94 1.56 -12.09; Ni 6.48 -0.88 12.17"}, "notes_on_the_results": {"doubts": ["The clean interface is only metastable. "]}, "run_times": ["relaxations with the learned potential PET-MAD, which propose the guest's sites, 4 runs (96 to 192 atoms): 152 to 552 s each on 16 vCPUs (AMD EPYC, Intel Xeon).", "r²SCAN relaxation, 15 runs (96 to 193 atoms): 94 to 698 s each on 8 vCPUs (AMD EPYC, Intel Xeon).", "r²SCAN single point, with a search for lower electronic states, in the DFT code, 3 runs (96 to 97 atoms): 388 to 599 s each on 8 vCPUs (AMD EPYC).", "PBEsol stresses of the perfect crystal, for its lattice, in the DFT code (3 atoms): 6 s on 16 vCPUs (AMD EPYC).", "PBEsol single point, with a search for lower electronic states, in the DFT code, 2 runs (96 to 97 atoms): 231 to 238 s each on 8 vCPUs (AMD EPYC, Intel Xeon).", "RPBE stresses of the perfect crystal, for its lattice, in the DFT code (3 atoms): 6 s on 16 vCPUs (AMD EPYC).", "RPBE single point, with a search for lower electronic states, in the DFT code, 2 runs (96 to 97 atoms): 277 to 299 s each on 8 vCPUs (AMD EPYC).", "r²SCAN single point, with a search for lower electronic states, in the DFT code, 12 runs (192 to 193 atoms): 658 to 2,284 s each on 16 vCPUs (AMD EPYC, AMD EPYC 9755, Intel Xeon, Intel Xeon 6975P-C).", "PBEsol single point, with a search for lower electronic states, in the DFT code, 5 runs (192 to 193 atoms): 480 to 1,243 s each on 16 vCPUs (AMD EPYC, Intel Xeon).", "RPBE single point, with a search for lower electronic states, in the DFT code, 5 runs (192 to 193 atoms): 628 to 1,282 s each on 16 vCPUs (AMD EPYC, Intel Xeon).", "r²SCAN relaxation, 15 runs (192 to 193 atoms): 332 to 1,629 s each on 16 vCPUs (AMD EPYC, Intel Xeon).", "r²SCAN relaxation, 2 runs (192 to 193 atoms): 21 s each on one H100.", "PBEsol single point, with a search for lower electronic states, in the DFT code (193 atoms): 39 s on one H100.", "RPBE single point, with a search for lower electronic states, in the DFT code (193 atoms): 38 s on one H100."]}